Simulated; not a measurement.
{"formula": "ThNi4Cd", "space_group": "F-43m", "property": "orbital make-up of the electronic states", "method": {"name": "r²SCAN, with Löwdin's projections of the states", "program": "our DFT code", "known_error": "In our tests on 61 crystals, our DFT code and VASP agreed within 0.05 eV on a centre and 1 point on a share nine times in ten, but another choice of orbitals often changes a share by 10 to 60% of itself, and typically moves a centre by 0.1 eV, or by 0.3 for an early metal's d and 0.7 for a metal's p."}, "notes": ["Our DFT code projects the states on free atoms' orbitals, made orthogonal by Löwdin's method, and our own script averages over energy, so counts and shares are approximate.", "A shell's centre is the mean energy of the middle 80% of its filled states, over all its element's atoms, and its marks are the means around their 10% and 90% points. Its count includes its share of the bonds, so a formally empty shell has one too.", "In our tests against measurement (in arXiv:1505.05245 and arXiv:2007.11150), r²SCAN put the d states of Zn and Cd 1.6 to 3.2 eV too high.", "Energies are from the Fermi level, and states are counted down to −12 eV, or −17 for Th 6d and Cd 4d. A shell may have gaps between its marks, so its centre is a mean and needn't be a level. Weight in a distant band can pull a mark far out, and the centre too.", "Densities of states are of both spins, and are converged to about 5%, except beside narrow peaks and in dips. Those at the Fermi level are averaged over about 0.1 eV, so beside a steep edge they take in its tail.", "The rest of the states lies in shells that aren't named, such as most elements' outer s, or in no orbital, as between the atoms. Most metals' empty p shells aren't projected on, so their neighbours' counts and shares take in part of that weight.", "The d shell of Th is wide enough to take in part of the neighbours' states, so its weight in the filled states and at the Fermi level can be too high.", "The f shell of Th is empty in the free atom, so its count is mixed in from other states, and its weight in the filled states and at the Fermi level depends much on the projection.", "These states are calculated without spin–orbit coupling, which would split Th 5f and Th 6d."], "values": {"filled_shells": {"Th 6d": {"electrons_per_atom": 3.5, "centre_eV": -3.05, "lower_mark_eV": -5.6, "upper_mark_eV": -1.1}, "Th 5f": {"electrons_per_atom": 0.7, "centre_eV": -1.79, "lower_mark_eV": -3.8, "upper_mark_eV": -0.4}, "Ni 3d": {"electrons_per_atom": 8.9, "centre_eV": -1.79, "lower_mark_eV": -3.2, "upper_mark_eV": -0.7}, "Cd 4d": {"electrons_per_atom": 9.9, "centre_eV": -9.37, "lower_mark_eV": -9.5, "upper_mark_eV": -9.3}}, "states_at_the_fermi_level_per_eV_per_atom": 0.4, "mean_states_per_eV_per_atom_in_ranges_from_the_fermi_level": {"−1.5 to 0 eV": 1.89, "−0.3 to 0 eV": 0.58, "0 to 0.3 eV": 0.44, "0 to 1.5 eV": 0.46}, "shares_at_the_fermi_level_percent": {"Ni 3d": 78, "Th 6d": 5, "Th 5f": 3, "the rest": 14}, "states_at_the_fermi_level_per_eV_per_atom_of_its_element": {"Th 6d": 0.11, "Th 5f": 0.077, "Ni 3d": 0.47, "Cd 4d": 0.004}}, "structure": {"cell": {"a": 7.092}, "sites": [["Th", "4a", 0, 0, 0], ["Ni", "16e", 0.6234, 0.6234, 0.6234], ["Cd", "4c", 0.25, 0.25, 0.25]], "relaxed_in": "r²SCAN", "starting_structure": "a calculated one from the Open Quantum Materials Database"}, "ground_state": {"method": "r²SCAN", "program": "our DFT code", "energy_above_hull_meV_per_atom": 6, "magnetic_order": "none"}, "notes_on_the_results": {"notes": ["Within 1.5 eV of the Fermi level the density of states, per eV and atom and averaged over about 0.1 eV, is highest (3.99) at −1.10 eV. It stays above half of that from −1.63 to −0.78 eV, which reaches beyond those 1.5 eV. Within 1.5 eV of the Fermi level it is lowest (0.10) at the upper end of that range."]}, "run_times": {"this_property": ["Our DFT code, r²SCAN single point with density of states (6 atoms, 9×9×9 k-mesh, 16×16×16 k-mesh for the density of states): 50 s on 4 vCPUs (Intel Xeon)."]}}